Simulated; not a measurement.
{"formula": "Rb2CeUS4", "space_group": "P2/m", "property": "magnetic ordering temperature, exchange couplings and magnons", "method": {"name": "r²SCAN linear response, with a classical Monte Carlo", "program": "The DFT code and UppASD 6.0.2", "known_error": "Our tests had too few crystals with such spins to give its error."}, "notes": ["These values belong to the calculated collinear order, which may well not be the real one, and another order would have others.", "Because of the f moments of Ce and U, none of the figures below is given as a value.", "The spins are turned slightly, with all the electrons free to relax, and the energy is mapped on E = −Σ J e·e over pairs of unit vectors, so a positive J favours parallel spins.", "The response is on a k-mesh of 64 points, with 172 empty bands and a smearing of 0.05 eV.", "The Curie–Weiss temperature is much rougher than an ordering temperature, and can have the wrong sign where couplings compete.", "The remaining notes are on the crystal's structure and ground state.", "r²SCAN leaves the 4f electron of trivalent Ce at the Fermi level, which can make an insulator a metal. A partly filled 4f shell has several states in r²SCAN, and a calculation can end in one that is up to 0.1 eV per atom above the lowest.", "A partly filled 5f shell has several states in r²SCAN, and a calculation can end in one that is up to 0.1 eV per atom above the lowest, with another gap and another ranking of the magnetic orders.", "The ground state's moments on uranium are the spins alone, without the orbital moments that spin–orbit coupling brings. The real moments on uranium, and their order, may be quite different, or they may vanish.", "r²SCAN puts the filled 5f levels of uranium too high and the empty ones too low, so the real gap may be much wider than r²SCAN's.", "r²SCAN+rVV10 can choose the wrong magnetic order, or give one to a crystal that really has none."], "caution": "Some of these results are doubtful; see the notes after them.", "structure": {"cell": {"a": 7.281, "b": 4.199, "c": 7.995, "beta": 107.63}, "sites": [["Rb", "1a", 0, 0, 0], ["Rb", "1e", 0.5, 0.5, 0], ["Ce", "1f", 0, 0.5, 0.5], ["U", "1g", 0.5, 0, 0.5], ["S", "2m", 0.2377, 0, 0.6994], ["S", "2n", 0.2711, 0.5, 0.3018]], "relaxed_in": "r²SCAN+rVV10", "starting_structure": "a calculated one from the Alexandria database"}, "values": {"curie_temperature_K": null}, "ground_state": {"method": "r²SCAN+rVV10", "program": "dft", "energy_above_hull_meV_per_atom": 0, "magnetic_order": "ferromagnetic", "kind_of_order_is_decided_in_this_method": false}, "notes_on_the_results": {"notes": ["In this calculation it is an insulator, with a gap of 0.12 eV. That is judged on a k-mesh, between whose points so narrow a gap may close. Its spins are Ce 1.07 and U 2.93 μB, with what they induce around them. Spin–orbit coupling is left out, and the functional describes the f moments of Ce and U badly, so what follows may be far from the truth.", "The chief couplings in meV, each with the first atom's number of such neighbours: Ce–Ce −0.02 (2 at 4.20 Å), −0.07 (4 at 8.40 Å), 0.00 (2 at 8.40 Å); U–U +9.5 (2 at 4.20 Å), +0.01 (6 at 9.03 Å); Ce–U +3.9 (4 at 4.20 Å).", "All of one atom's couplings add up to: Ce +15.8, U +35.0 meV. The model fades them out between 7 and 14 Å, and each sum is of the faded ones, though the chief couplings are given whole.", "In the model this order is stable against every small turn, so no spiral, canting or other order lies lower.", "In a classical Monte Carlo (UppASD) it orders at 52 K, against 109 K in mean field. In one direction its order has next to no stiffness, since its layers or chains are hardly coupled or since couplings cancel, and a lone layer or chain of such spins never quite orders. So the Monte Carlo's figure is only an estimate: the temperature at which the order spreads across the finite sample that was simulated, or across one of its layers. Whether and where the real crystal orders would depend on its anisotropy and on quantum fluctuations, which are left out. The Curie–Weiss temperature is +105 K for these classical spins.", "Magnons, by UppASD's linear spin-wave theory without anisotropy: their band is 41 meV wide, and the stiffness D of ħω = Dq² is 33 meV Å², the geometric mean of three principal values that run from 2.9 to 120. That is an exchange stiffness A of 0.23 pJ/m.", "With the same couplings, quantum spins that all had one S would have mean-field and Curie–Weiss temperatures (S + 1)/S times as large as these classical ones. But the model's moments differ in size, and if the real spins do too, no such factor holds.", "The remaining notes are on the crystal's structure and ground state.", "The magnetic order is undecided, since an order that lay near or below parallel spins in rougher runs has no final run on this structure."]}, "run_times": {"this_property": ["r²SCAN single point (16 atoms, 48 k-points, spin-polarised, light settings): 31 s on 16 vCPUs (Intel Xeon).", "r²SCAN single point with exchange couplings (16 atoms, 4×4×4 k-mesh, spin-polarised): 33 min on 16 vCPUs (Intel Xeon).", "UppASD, classical Heisenberg Monte Carlo temperature scan with the model's ground state and spin waves (4 spins and 180 couplings per cell, supercells of some thousands of spins): 69 s on 16 vCPUs (AMD EPYC).", "Together these used 9.3 vCPU-hours."]}}